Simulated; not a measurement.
{"formula": "Y5GaTe5", "space_group": "C2/m", "property": "Bader charges", "method": {"name": "r²SCAN+rVV10, with Bader's analysis of the density", "program": "our DFT code", "known_error": "In our tests on over 100 crystals, our DFT code's and VASP's mean charges of an element differed by 0.01 e in the median, and by about 0.3 e at most, in perchlorates, where our DFT code's match a calculation with all the electrons."}, "notes": ["Sites are numbered by element in the order of the structure's list, and are given only where an element's atoms differ by 0.05 e or more.", "A Bader charge is not an oxidation state: in a salt it's usually smaller, and in an alloy it also counts how the atoms share the space.", "Our own script averages the atoms' charges, and gives any maximum of the density on a bond between two like atoms of a non-metal or metalloid to those atoms.", "Electrons between the atoms, as in an electride, count as an atom's unless the density has a maximum there.", "The values leave out spin–orbit coupling."], "values": {"mean_charges_e": {"Y": 1.75, "Ga": -2.08, "Te": -1.33}, "charges_of_unlike_sites_e": {"Te1": -1.28, "Te2": -1.35, "Te3": -1.33}, "mean_basin_volumes_Å3": {"Y": 16.8, "Ga": 37.5, "Te": 43.7}}, "structure": {"cell": {"a": 13.724, "b": 6.101, "c": 8.588, "beta": 108.64}, "sites": [["Y", "2a", 0, 0, 0], ["Y", "4i", 0.3433, 0, 0.6805], ["Y", "4i", 0.344, 0, 0.1611], ["Ga", "2b", 0, 0.5, 0], ["Te", "2d", 0, 0.5, 0.5], ["Te", "4i", 0.1656, 0, 0.828], ["Te", "4i", 0.1741, 0, 0.3354]], "relaxed_in": "r²SCAN+rVV10", "starting_structure": "a calculated one from the Alexandria database"}, "ground_state": {"method": "r²SCAN+rVV10", "program": "our DFT code", "energy_above_hull_meV_per_atom": 36, "magnetic_order": "none"}, "run_times": {"this_property": ["Our DFT code, r²SCAN+rVV10 single point with Bader charges (11 atoms, 288 k-points): 26 s on 16 vCPUs (Intel Xeon)."]}}